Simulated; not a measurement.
{"formula": "Sc2RhPdGa4", "space_group": "Amm2", "property": "orbital make-up of the electronic states", "method": {"name": "r²SCAN, with Löwdin's projections of the states", "program": "our DFT code", "known_error": "In our tests on 61 crystals, our DFT code and VASP agreed within 0.05 eV on a centre and 1 point on a share nine times in ten, but another choice of orbitals often changes a share by 10 to 60% of itself, and typically moves a centre by 0.1 eV, or by 0.3 for an early metal's d and 0.7 for a metal's p."}, "notes": ["Our DFT code projects the states on free atoms' orbitals, made orthogonal by Löwdin's method, and our own script averages over energy, so counts and shares are approximate.", "A shell's centre is the mean energy of the middle 80% of its filled states, over all its element's atoms, and its marks are the means around their 10% and 90% points. Its count includes its share of the bonds, so a formally empty shell has one too.", "Energies are from the Fermi level, and states are counted down to −12 eV, or −17 for Sc 3d, Ga 4s and Ga 4p. A shell may have gaps between its marks, so its centre is a mean and needn't be a level. Weight in a distant band can pull a mark far out, and the centre too.", "Densities of states are of both spins, and are converged to about 5%, except beside narrow peaks and in dips. Those at the Fermi level are averaged over about 0.1 eV, so beside a steep edge they take in its tail.", "The rest of the states lies in shells that aren't named, such as most elements' outer s, or in no orbital, as between the atoms. Most metals' empty p shells aren't projected on, so their neighbours' counts and shares take in part of that weight.", "The d shell of Sc is wide enough to take in part of the neighbours' states, so its weight in the filled states and at the Fermi level can be too high."], "structure": {"cell": {"a": 6.465, "b": 4.231, "c": 9.737}, "sites": [["Sc", "2a", 0, 0, 0], ["Sc", "2b", 0.5, 0, 0.1651], ["Rh", "2a", 0, 0, 0.2826], ["Pd", "2b", 0.5, 0, 0.8793], ["Ga", "4c", 0.1988, 0, 0.7105], ["Ga", "4c", 0.2988, 0, 0.4506]], "relaxed_in": "r²SCAN", "starting_structure": "a calculated one from the Open Quantum Materials Database"}, "values": {"filled_shells": {"Sc 3d": {"electrons_per_atom": 1.8, "centre_eV": -1.97, "lower_mark_eV": -5.9, "upper_mark_eV": -0.2}, "Rh 4d": {"electrons_per_atom": 8.4, "centre_eV": -2.6, "lower_mark_eV": -4.4, "upper_mark_eV": -1.1}, "Pd 4d": {"electrons_per_atom": 9.2, "centre_eV": -3.82, "lower_mark_eV": -5.2, "upper_mark_eV": -2.3}, "Ga 4s": {"electrons_per_atom": 1.1, "centre_eV": -6.87, "lower_mark_eV": -9.3, "upper_mark_eV": -2.3}, "Ga 4p": {"electrons_per_atom": 2.3, "centre_eV": -3.14, "lower_mark_eV": -7.3, "upper_mark_eV": -0.5}}, "states_at_the_fermi_level_per_eV_per_atom": 0.51, "mean_states_per_eV_per_atom_in_ranges_from_the_fermi_level": {"−1.5 to 0 eV": 0.56, "−0.3 to 0 eV": 0.55, "0 to 0.3 eV": 0.47, "0 to 1.5 eV": 0.39}, "shares_at_the_fermi_level_percent": {"Sc 3d": 42, "Ga 4p": 33, "Rh 4d": 12, "Pd 4d": 4, "Ga 4s": 3, "the rest": 5}, "states_at_the_fermi_level_per_eV_per_atom_of_its_element": {"Sc 3d": 0.86, "Rh 4d": 0.47, "Pd 4d": 0.18, "Ga 4s": 0.035, "Ga 4p": 0.33}}, "ground_state": {"method": "r²SCAN", "program": "our DFT code", "energy_above_hull_meV_per_atom": 12, "magnetic_order": "none"}, "notes_on_the_results": {"notes": ["Within 1.5 eV of the Fermi level the density of states, per eV and atom and averaged over about 0.1 eV, is highest (0.69) at −0.95 eV. Within 1.5 eV of the Fermi level it is lowest (0.18) at +0.80 eV."]}, "run_times": {"this_property": ["Our DFT code, r²SCAN single point with density of states (8 atoms, 486 k-points, 2,890-point k-mesh for the density of states): 46 s on 16 vCPUs (AMD EPYC)."]}}